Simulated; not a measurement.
{"what": "the Al 2p XPS line, atom by atom", "series": ["the Al 2p line in this stack, by the atom's bonds and depth, with typical atoms of the commonest and the most unlike bondings", "the Al 2p line of Al in each bonding at an interface, from that of the amorphous Al₂O₃ there, by the stack"], "stack": "Al₂O₃ on In₀.₅Ga₀.₅As(110)", "model": "The clean cell has 262 atoms and is 11.8 × 12.5 Å in the plane. It repeats 18 Å of In₀.₅Ga₀.₅As and 12 Å of amorphous Al₂O₃, with no vacuum. The cell is a periodic stack of 18 Å of In₀.₅Ga₀.₅As(110), at its own r²SCAN lattice in the plane, and 12 Å of amorphous Al₂O₃, of about 3.2 g/cm³. The alloy is ordered, with In and Ga in alternate (110) planes, and Ga in the outer ones. The channel's two faces have 8 Ga–O, 4 As–Al, 2 Ga–H and 2 As–H bonds. The film has just enough oxygen to close every shell. The learned potentials NEP89 and PET-MAD melted the film and cooled it over about 110 ps, with restraints that kept the faces' chosen bonds, the layers and a small dipole, and kept it from crystallising. It was chosen from several such quenches for a clean gap and a weak field in the channel, in r²SCAN. r²SCAN made and undid 12 defects in it, to let it settle, and relaxed its atoms and its period. A real interface has many local structures, and this is only one model. Its faces' As was allowed to bond to the film's metal but not to O, which sets a large dipole. Six As and two Ga atoms there are threefold. In HSE06 the film's bands, and probably its defects' levels with them, lie 1.5 eV lower against the channel than on a cation-terminated (001) face, and the barrier for electrons is 1.2 eV in place of 2.8. Measured barriers are nearer the latter.", "method": "XPS binding energies by ΔSCF in VASP 6.6.1, with plane waves to 420 eV and PAW potentials, in the screened hybrid HSE06, the meta-GGA r²SCAN and the GGA PBEsol, each self-consistent. A binding energy is the total energy with one core electron taken from one atom, less the ground state's, with the atoms held. The valence electrons relax about the hole. The hole is spherical and has no spin, and the other core electrons are frozen, so there are no multiplets, spin–orbit splittings, satellites or widths. The structures were relaxed beforehand in our DFT code's HSE06. The runs have the one k-point (¼, ¼, ¼). The electron leaves the cell, and the hole's periodic images are removed by this study's own solution of Komsa and Pasquarello's model, with the layers' calculated optical permittivities. That leaves a lone hole at its nearest interface, with the thick layer on each side going on for ever, and with any layer of under 8.5 Å between them as it is. No layer has free carriers. The PAW files are Al_GW, As_GW, Ga_d, H, In_d and O. VASP's warning from BRMIX comes once, as a charged cell's run starts from neutral atoms' densities, and is harmless there. Where mixing didn't settle, a run went on by direct minimisation, and any error from FEXCP is that first try's.", "known_errors": "Against measurements, this study's HSE06 values (r²SCAN's at metals) were off on average by 0.32 eV (28.4%) in 55 shifts of atoms at interfaces or defects (with the right sign in 50 of the 51 of 0.3 eV or more), 0.33 eV (12.1%) in 16 shifts between layers (with the right sign in 16 of the 16 of 0.3 eV or more) and 0.42 eV (42% of a typical shift of 1 eV) in 38 lines counted from another element's or from a metal's Fermi level. Our marks are 25% with nine right signs in ten for each of the first two groups, and 0.5 eV for the third. By those, the first misses. Without GeO₂'s values, whose miss led us to change Ge's PAW file, the first group was 0.29 eV (26.6%) off, and the first misses. 49 more measured values have no calculated one. A measured peak's assignment to a bonding is itself often inferred, and some were measured on another shell, as Ga's and Ge's 3d. As a test of the frozen core, HSE06's shifts between gas molecules were set against all-electron ΔSCF in PySCF: Al 2p was, on average over 2 shifts, 0.15 eV (12%) off. In r²SCAN, a cell of twice the area moved six shifts in three clean stacks by up to 0.04 eV (4% of a shift of 1 eV), and a 4 × 4 mesh of k-points by up to 0.01. A shift between two layers includes this model's interface dipole. Its error can only be judged from the band offsets, which have the functional's own error too. In our DFT code's HSE06 its barrier for holes from In₀.₅Ga₀.₅As into amorphous Al₂O₃, as a mean over its interfaces, is 1.04 eV (39%) over one laboratory's measurement.", "conventions": "A shift is positive where the binding energy is higher, and counts from a layer's mean line in the clean stack: Al 2p from that of the amorphous Al₂O₃. A mean line is that of the layer's regular inner atoms, with their mean initial state and the mean screening of up to three of them. A shift's initial-state part is that of the core's Kohn–Sham level in the ground state, and its final-state part is the rest, which comes from how the hole is screened. Each binding energy is calculated as a difference from the same line in a gas, and put on an absolute scale by the measured Al 2p at 79.33 eV in Al(C₅H₇O₂)₃ (as given in Schaaf, Lawrence Berkeley Laboratory preprint LBL-4176, 1975, on an old scale that is probably about 0.2 eV low). A shift uses no measured value. The valence edge of In₀.₅Ga₀.₅As is its bulk's, at the layer's middle in the clean stack, in each functional's own bands, and a crystal's includes spin–orbit coupling. Its distance from this cell's last filled level is our DFT code's, with r²SCAN's for PBEsol. A measurement from the Fermi level is higher by that level's height over the edge. An IAO charge is an atom's charge in our DFT code's intrinsic atomic orbitals, in HSE06, without the hole. Atoms keep their numbers in the clean stack. A depth counts from the plane that divides two layers, which an interface's own atoms can lie on either side of. Interface 1 is the upper (110) face of In₀.₅Ga₀.₅As under Al₂O₃. Interface 2 is the lower (110) face of In₀.₅Ga₀.₅As under Al₂O₃.", "mean_lines": [{"line": "Al 2p", "layer": "amorphous Al₂O₃", "inner_atoms": 31, "of_which_a_hole_counts_in_the_mean": 3, "shift_eV": "the zero", "Al 2p binding energy from the valence edge of In₀.₅Ga₀.₅As, eV": {"HSE06": 75.54, "r²SCAN": 75.69, "PBEsol": 75.74}, "standard_deviation_of_their_initial_state_shifts_in_PBEsol_eV": 0.32, "slope_of_the_layer's_initial_state_shifts_along_z_in_PBEsol_eV_per_nm": -0.34, "part of the line that is screening by the other layers, in the continuum model, eV": -0.15}], "atoms_with_a_hole": [{"atom": "Al242", "place": "1.5 Å into the amorphous Al₂O₃ from interface 1", "bonds_angstrom": {"O185": 1.724, "O111": 1.741, "O215": 1.776, "O252": 1.804}, "iao_charge": 1.35, "Al 2p shift, eV": {"HSE06": -0.71, "r²SCAN": -0.72, "PBEsol": -0.69}, "parts_of_PBEsol's_shift_eV": {"initial_state": -0.39, "final_state": -0.3}}, {"atom": "Al163", "place": "1.7 Å into the amorphous Al₂O₃ from interface 1", "bonds_angstrom": {"O262": 1.749, "O161": 1.874, "O155": 1.909, "O203": 1.964, "As108": 2.532}, "iao_charge": 1.14, "Al 2p shift, eV": {"HSE06": -0.8, "r²SCAN": -0.81, "PBEsol": -0.77}, "parts_of_PBEsol's_shift_eV": {"initial_state": 0.06, "final_state": -0.83}}, {"atom": "Al249", "place": "5.3 Å into the amorphous Al₂O₃ from interface 1", "bonds_angstrom": {"O248": 1.776, "O192": 1.781, "O241": 1.829, "O137": 1.927, "O200": 1.952}, "iao_charge": 1.35, "Al 2p shift, eV": {"HSE06": 0.14, "r²SCAN": 0.15, "PBEsol": 0.13}, "parts_of_PBEsol's_shift_eV": {"initial_state": 0.14, "final_state": -0.01}}, {"atom": "Al154", "place": "5.4 Å into the amorphous Al₂O₃ from interface 1", "bonds_angstrom": {"O134": 1.761, "O175": 1.798, "O259": 1.85, "O237": 1.884, "O165": 1.998}, "iao_charge": 1.35, "Al 2p shift, eV": {"HSE06": -0.2, "r²SCAN": -0.19, "PBEsol": -0.2}, "parts_of_PBEsol's_shift_eV": {"initial_state": -0.22, "final_state": 0.02}}, {"atom": "Al201", "place": "6.0 Å into the amorphous Al₂O₃ from interface 2", "bonds_angstrom": {"O198": 1.688, "O239": 1.772, "O130": 1.782, "O254": 1.898}, "iao_charge": 1.34, "Al 2p shift, eV": {"HSE06": -0.41, "r²SCAN": -0.41, "PBEsol": -0.39}, "parts_of_PBEsol's_shift_eV": {"initial_state": -0.48, "final_state": 0.09}}, {"atom": "Al135", "place": "5.6 Å into the amorphous Al₂O₃ from interface 2", "bonds_angstrom": {"O141": 1.755, "O169": 1.761, "O200": 1.781, "O157": 1.787}, "iao_charge": 1.33, "Al 2p shift, eV": {"HSE06": 0.18, "r²SCAN": 0.18, "PBEsol": 0.16}, "parts_of_PBEsol's_shift_eV": {"initial_state": 0.18, "final_state": -0.02}}, {"atom": "Al186", "place": "1.8 Å into the amorphous Al₂O₃ from interface 2", "bonds_angstrom": {"O122": 1.751, "O181": 1.762, "O236": 1.772, "O220": 1.781}, "iao_charge": 1.36, "Al 2p shift, eV": {"HSE06": -0.04, "r²SCAN": -0.08, "PBEsol": -0.09}, "parts_of_PBEsol's_shift_eV": {"initial_state": 0.17, "final_state": -0.26}}, {"atom": "Al221", "place": "1.3 Å into the amorphous Al₂O₃ from interface 2", "bonds_angstrom": {"O207": 1.702, "O119": 1.813, "O213": 1.859, "As7": 2.452}, "iao_charge": 1.17, "Al 2p shift, eV": {"HSE06": -1.45, "r²SCAN": -1.46, "PBEsol": -1.37}, "parts_of_PBEsol's_shift_eV": {"initial_state": -0.65, "final_state": -0.72}}], "agreement_of_the_functionals_on_those_shifts": {"margin": 0.1, "all methods": {"on_each_atom's_sign": {"agree": 7, "disagree": 0, "too_close_to_tell": 1}, "on_each_pair's_order": {"agree": 26, "disagree": 0, "too_close_to_tell": 2}}, "r²SCAN against HSE06": {"on_each_atom's_sign": {"agree": 7, "disagree": 0, "too_close_to_tell": 1}, "on_each_pair's_order": {"agree": 26, "disagree": 0, "too_close_to_tell": 2}, "mean_difference": -0.00625, "mean_absolute_difference_as_percent_of_the_mean_size": 2.3, "mean_absolute_difference_in_changes_between_atoms_as_percent_of_their_mean_size": 2.7}, "PBEsol against HSE06": {"on_each_atom's_sign": {"agree": 7, "disagree": 0, "too_close_to_tell": 1}, "on_each_pair's_order": {"agree": 26, "disagree": 0, "too_close_to_tell": 2}, "mean_difference": 0.00875, "mean_absolute_difference_as_percent_of_the_mean_size": 5.9, "mean_absolute_difference_in_changes_between_atoms_as_percent_of_their_mean_size": 6.9}}, "PBEsol's initial-state shifts of all the Al atoms, with no hole": [{"layer": "amorphous Al₂O₃", "bonded_to": "three O and one As", "atoms": 1, "mean_eV": -0.65}, {"layer": "amorphous Al₂O₃", "bonded_to": "four O and one As", "atoms": 3, "mean_eV": 0.18, "range_eV": [0.06, 0.4]}, {"layer": "amorphous Al₂O₃", "bonded_to": "four O", "atoms": 37, "mean_eV": -0.09, "range_eV": [-1.21, 0.5]}, {"layer": "amorphous Al₂O₃", "bonded_to": "five O", "atoms": 18, "mean_eV": 0.03, "range_eV": [-0.31, 0.26]}, {"layer": "amorphous Al₂O₃", "bonded_to": "six O", "atoms": 1, "mean_eV": 0.26}], "median minutes for one hole on 32 CPUs, with each functional starting from the last one's orbitals": {"PBEsol": 5.3, "r²SCAN": 8.3, "HSE06": 42.8}, "run_times": ["single points of the ground state in VASP, in PBEsol, then r²SCAN, then HSE06 (262 atoms): 8,737 s on 32 vCPUs (AMD EPYC).", "single points with a core hole in VASP, in PBEsol, then r²SCAN, then HSE06, 8 runs (262 atoms): 3,032 to 7,564 s each on 32 vCPUs (AMD EPYC, Intel Xeon)."]}